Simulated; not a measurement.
{"formula": "Rh2IrGa4", "space_group": "Cmmm", "property": "relaxed structure and formation energy", "method": {"name": "r²SCAN", "program": "our DFT code", "known_error": "On alloys and other crystals with few anions or none in our tests, it missed measured formation enthalpies by 0.05 eV per atom and volumes by 1.5% on average. Its competing phases and elements may have used any of our builds. Put on one zero, their energies agreed within 0.13 meV per atom in nine of ten, but about one magnetic run in fifty ended in another state."}, "notes": ["A learned potential took the relaxation's first steps, and DFT finished it. No distortion of lower symmetry was looked for, except any that an order of spins or orbitals brings, so the crystal may be unstable against one.", "The values with spin–orbit coupling rest on a further run, with no atom moved. All the others leave it out. In our tests on six compounds, our DFT code and VASP differed by 0.01 eV per atom on average in the coupling's effect on the formation energy.", "The hull is built from a list of measured and predicted phases of these elements, in the same method. Most of those were relaxed by a learned potential and then loosely by DFT, which in a few left the potential's cell as it was.", "In our tests the cohesive energies of 22 transition metals missed by 0.4 eV per atom on average, and a compound carries its elements' errors in proportion.", "The states at the Fermi level are averaged over about 0.1 eV.", "A label such as Ga1 counts that element's sites, in the structure's order.", "The formation energy is relative to fcc Rh, fcc Ir and α-Ga.", "Our list of phases has no other structure of this formula, so none was compared."], "structure": {"cell": {"a": 5.778, "b": 8.548, "c": 4.234}, "sites": [["Rh", "4i", 0, 0.2616, 0], ["Ir", "2c", 0.5, 0, 0.5], ["Ga", "4f", 0.25, 0.25, 0.5], ["Ga", "4g", 0.226, 0, 0]], "relaxed_in": "r²SCAN", "before_relaxation": {"source": "a calculated one from the Alexandria database", "space_group": "Cmmm", "cell": {"a": 5.855, "b": 8.637, "c": 4.277}, "sites": [["Rh", "4i", 0, 0.2614, 0], ["Ir", "2c", 0.5, 0, 0.5], ["Ga", "4f", 0.25, 0.25, 0.5], ["Ga", "4g", 0.2263, 0, 0]]}}, "values": {"formation_energy_eV_per_atom": -0.575, "energy_above_hull_meV_per_atom": 55, "cohesive_energy_eV_per_atom": 4.77, "band_gap_eV": 0.0, "states_at_fermi_level_per_eV_per_atom": 0.38, "unenhanced_sommerfeld_coefficient_mJ_per_K2_per_mol_of_atoms": 0.9, "density_g_per_cm3": 10.75, "volume_Å3_per_atom": 14.94, "magnetic_order": "none", "formation_energy_with_spin_orbit_eV_per_atom": -0.565, "band_gap_with_spin_orbit_eV": 0.0, "states_at_fermi_level_with_spin_orbit_per_eV_per_atom": 0.39, "dimensions_of_bonding": 3, "is_polar": false, "nearest_neighbours_Å": {"Rh–Ga": 2.56, "Ir–Ga": 2.58}, "neighbours": {"Rh": "8 Ga (4 at 2.56, 2 at 2.58 and 2 at 2.59 Å), 2 Rh at 2.90 Å and 2 Ir at 2.94 Å [distorted anticuboctahedron]", "Ir": "8 Ga (4 at 2.58 and 4 at 2.64 Å) and 4 Rh at 2.94 Å [distorted cuboctahedron]", "Ga1": "4 Rh at 2.56 Å, 2 Ir at 2.58 Å and 6 Ga (2 at 2.89 and 4 at 3.01 Å)", "Ga2": "4 Rh (2 at 2.58 and 2 at 2.59 Å), 5 Ga (1 at 2.61 and 4 at 3.01 Å) and 2 Ir at 2.64 Å"}, "lowest_mixture_of_other_formulas": [{"formula": "RhGa", "space_group": "Pm-3m", "share_of_atoms": 0.571, "formation_energy_eV_per_atom": -0.727, "structure_is_from": "the Materials Project"}, {"formula": "IrGa2", "space_group": "Cmcm", "share_of_atoms": 0.429, "formation_energy_eV_per_atom": -0.499, "structure_is_from": "the Materials Project"}], "energy_above_that_mixture_meV_per_atom": 55}, "notes_on_the_results": {"notes": ["No lower state came from starting with parallel or opposed spins."]}, "run_times": {"relaxation_and_ground_state": ["The learned potential PET-MAD, first guess at the structure, which DFT may not use (7 atoms): 15 s on 4 vCPUs (AMD EPYC).", "Our DFT code, r²SCAN single point, 12 runs: from 8 s (7 atoms, 288 k-points, light settings) to 31 s (14 atoms, 144 k-points, spin-polarised, light settings) on 4 vCPUs (AMD EPYC), summing to 3.2 min.", "Our DFT code, r²SCAN single point (14 atoms, 168 k-points, spin-polarised, light settings): 14 s on 16 vCPUs (AMD EPYC).", "Our DFT code, r²SCAN relaxation, 2 runs (7 atoms): 7 s (360 k-points, 5 steps) and 11 s (768 k-points, 4 steps) on 16 vCPUs (AMD EPYC).", "Our DFT code, r²SCAN single point with band energies (7 atoms, 420 k-points, bands at 325 k-points): 10 s on 16 vCPUs (AMD EPYC).", "Our DFT code, r²SCAN single point with density of states (7 atoms, 216 k-points, 1,728-point k-mesh for the density of states): 15 s on 4 vCPUs (AMD EPYC).", "Our DFT code, r²SCAN+SOC single point with density of states (7 atoms, 216 k-points, 1,728-point k-mesh for the density of states): 22 s on 16 vCPUs (AMD EPYC).", "Together these used 32 vCPU-minutes."]}}